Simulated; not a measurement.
{"formula": "KNaSn2I6", "space_group": "R3", "property": "Bader charges", "method": {"name": "r²SCAN+rVV10, with Bader's analysis of the density", "program": "our DFT code", "known_error": "In our tests on over 100 crystals, our DFT code's and VASP's mean charges of an element differed by 0.01 e in the median, and by about 0.3 e at most, in perchlorates, where our DFT code's match a calculation with all the electrons."}, "notes": ["A Bader charge is not an oxidation state: in a salt it's usually smaller, and in an alloy it also counts how the atoms share the space.", "Our own script averages the atoms' charges, and gives any maximum of the density on a bond between two like atoms of a non-metal or metalloid to those atoms.", "The values leave out spin–orbit coupling.", "The remaining notes are on the crystal's structure and ground state.", "The gap of a halide in r²SCAN+rVV10 is typically 25 to 35% too narrow, by our tests.", "With spin–orbit coupling a gap in r²SCAN+rVV10 is usually too narrow, so it needn't be nearer the real one than the gap without."], "structure": {"cell": {"a": 8.119, "c": 21.912}, "sites": [["K", "3a", 0, 0, 0], ["Na", "3a", 0, 0, 0.4917], ["Sn", "3a", 0, 0, 0.2991], ["Sn", "3a", 0, 0, 0.8048], ["I", "9b", 0.0016, 0.3505, 0.5586], ["I", "9b", 0.0094, 0.6199, 0.0617]], "relaxed_in": "r²SCAN+rVV10", "starting_structure": "a calculated one from the Alexandria database"}, "values": {"mean_charges_e": {"K": 0.83, "Na": 0.87, "Sn": 0.99, "I": -0.61}, "mean_basin_volumes_Å3": {"K": 22.6, "Na": 10.6, "Sn": 25.4, "I": 54.0}}, "ground_state": {"method": "r²SCAN+rVV10", "program": "our DFT code", "energy_above_hull_meV_per_atom": 37, "magnetic_order": "none"}, "notes_on_the_results": {"notes": ["The basins leave out 2% of the cell, where the density is under 0.001 electrons per bohr³."]}, "run_times": {"this_property": ["Our DFT code, r²SCAN+rVV10 single point with Bader charges (10 atoms, 100 k-points): 50 s on 4 vCPUs (Intel Xeon)."]}}